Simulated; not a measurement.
{"formula": "Nd2O2S", "space_group": "P-3m1", "property": "large polarons", "method": {"name": "r²SCAN, by Fröhlich's model and Feynman's solution of it, from the band masses, the Born charges and the vibrations at Γ", "program": "our DFT code", "known_error": "In our tests on six simple semiconductors and halides, the electrons' coupling lay within 20% of the value that follows from measurements in five (listed by Devreese, arXiv:cond-mat/0004497) and was half of it in CuCl (whose measured phonon we took from memory), and holes, edges of d or f bands and compounds of Pb, Bi or Po weren't tested; none of those tests used our PAW files with 4f in the core."}, "notes": ["With 4f held in the core, the band edges are those of the other electrons, and the real crystal may have a 4f level between them.", "Masses are in electron masses, at the polar phonons' energy from each band edge, and α is the Fröhlich coupling. The model leaves out short-range forces, which can trap a carrier whatever its α.", "The remaining notes are on the crystal's structure and ground state.", "Nd is calculated as trivalent, with its 4f electrons held in the core, so their moment and levels are left out. Its PAW file is pslibrary's, regenerated with an added f projector that was set by agreement with VASP.", "The gap in r²SCAN is usually too narrow, but the 4f levels that are left out, above all Pr's and Tb's, can really lie inside a wide gap, and make the real one narrower still."], "structure": {"cell": {"a": 3.971, "c": 6.836}, "sites": [["Nd", "2d", "1/3", "2/3", 0.2808], ["O", "2d", "1/3", "2/3", 0.629], ["S", "1a", 0, 0, 0]], "relaxed_in": "r²SCAN", "starting_structure": "a measured one from the Crystallography Open Database"}, "values": {"electron_frohlich_coupling": 1.67, "electron_polaron_binding_meV": 95, "electron_polaron_mass_m_e": 0.89, "hole_frohlich_coupling": 2.46, "hole_polaron_binding_meV": 142, "hole_polaron_mass_m_e": 2.5, "mean_longitudinal_polar_phonon_meV": 56}, "ground_state": {"method": "r²SCAN", "program": "our DFT code", "energy_above_hull_meV_per_atom": 0, "magnetic_order_without_4f_moments": "none"}, "notes_on_the_results": {"notes": ["ε∞ is 4.88 and ε₀ is 13.5, and 1/ε∞ − 1/ε₀, as a mean over directions, is 0.131. The longitudinal polar modes that screen most lie between 33 and 65 meV.", "Electrons, at K: the conductivity mass is 0.65, and α uses ⟨√m⟩² = 0.65. Summed over the polar modes, α is 1.67, and with a mean phonon of 56 meV the length √(ħ/2mω) is 10.2 Å. The polaron is bound by 94.9 meV, and its mass is 0.89.", "Holes, at A: the conductivity mass is 1.4, and α uses ⟨√m⟩² = 1.4, over 2 bands. Summed over the polar modes, α is 2.46, and with a mean phonon of 56 meV the length √(ħ/2mω) is 6.9 Å. The polaron is bound by 142 meV, and its mass is 2.5. With the band's anisotropy, the coupling is taken to add to the polaron's mass as α = 2.86 would in a round band. The bands' mixing, which is left out, would make the polaron heavier. By direction and band, the masses run from about 0.69 to 7.3 or more, so one mass stands for them only roughly."]}, "run_times": {"this_property": ["Our DFT code, r²SCAN DFPT Γ-point phonons, permittivity and Born charges with their ground state (5 atoms, 144 k-points, 144-point k-mesh for the field's response in a reduced basis, 600-point k-mesh for the sum of the electric susceptibility): 60 s on 4 vCPUs (Intel Xeon 6975P-C).", "Our DFT code, r²SCAN single point with band energies, 2 runs (5 atoms, 144 k-points): 6 s (bands at 70 k-points) and 6 s (bands at 56 k-points) on 4 vCPUs (Intel Xeon).", "Together these used 4.8 vCPU-minutes."]}}